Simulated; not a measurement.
{"fragment": "SiH2I", "formula": "SiH2I", "covered_by": "iPr-amd*, 2 in the cell, or 1.3 a nm²", "abbreviations": {"iPr-amd": "N,N'-diisopropylacetamidinate, C8H17N2"}, "face": "CoSi(100)", "about": "Part of a network of reactions for the thermal atomic layer deposition of CoSi on itself. The slab was cut from the crystal at rev-vdW-DF2's lattice (a = 4.419 Å), and is 7.5 Å thick, with its lowest 50% of atoms held and Co and Si outermost. In rev-vdW-DF2 it had the lowest surface energy, by only 1 to 3%, of 29 endings of 6 low-index faces that aren't polar, each in its smallest cell, at chemical potentials midway between those of the film's equilibria with its two neighbouring solids. In rev-vdW-DF2's tests of this slab with Cl, CO and an adatom, a finer k-mesh than the energies' moved an energy of adsorption by up to 0.008 eV (0.5%), a wider cell (where the site was the same) by 0.005 eV (0.3%), and more held layers by 0.01 eV (0.7%), where the percentages are of those energies' mean size. The clean slab has no moment in rev-vdW-DF2, but r²SCAN+rVV10 has a magnetic state that is 20 meV an atom lower, which isn't used.", "method": "Plane-wave PAW DFT in our DFT code. rev-vdW-DF2 made the structures and vibrations, from starts that learned potentials proposed, and r²SCAN+rVV10, optB88-vdW and RPBE are single points on those structures. optB88-vdW is close kin to rev-vdW-DF2, so their agreement shows little. RPBE has no dispersion, so it binds large fragments too weakly, to the slab and to each other. A star marks what is adsorbed. Energies are electronic, with no zero-point energy unless they say so. PET-MAD ran with D3 dispersion. The slab is Co64Si64, with its lowest 64 atoms held, in a cell of 1.56 nm² by 25 Å, with a dipole correction. Its k-mesh is 2×2 shifted for structures and 2×2 shifted for energies, which are extrapolated from a Gaussian smearing of 0.2 eV. Each energy had a search for lower electronic states. rev-vdW-DF2's also tested for a magnet, and the other methods have spin only where it found one. In a bond or a structure the slab's atoms are marked (s) and the layer's (l), and z is from the slab's highest atom under the layer alone. Atoms count as bonded within 1.22 times the sum of their covalent radii plus 0.1 Å, and hollows of different stacking aren't told apart. Wavenumbers are with the slab held still, so by the reduced mass the stretch of a bond to one of its atoms is too low, by up to about half where that atom is much the lighter. The layer is held still too, so the stretch of a heavy atom's bond to one of its light atoms can be several times too low. The layer's copies are spectators, and whatever the equation names is added to them. Every structure has that same count, which stay whole on the slab but are arranged anew, and its energy is taken against the layer alone, as its own search arranged it, which needn't be the lowest way. What is added can squeeze the spectators into the rest of a small cell, which can cost more than on a wide face at this coverage. Only a metal atom that is added, bare or in a complex, may bond to spectators, and not if one of its ligands is their like. Any other bond to one counts as another species, and so as another step. Whether such a layer would form, or last at a process's temperature, isn't tested here.", "the_layer_alone_in_rev-vdW-DF2": {"copies_by_their_bonds": {"N to 1 Co; N to 1 Si": 2}}, "known_errors": ["Against 9 binding energies of H, O and small molecules on Ru, Rh and Ir, derived from measurements, the mean absolute error was 0.33 eV (29% of the mean size) in rev-vdW-DF2, 0.49 (43%) in r²SCAN+rVV10, 0.33 (29%) in optB88-vdW and 0.29 (25%) in RPBE. In rev-vdW-DF2, all of them were too strong. RPBE's error is mostly that of NH₃ and two alkanes, which it binds too weakly or not at all. In rev-vdW-DF2, 7 differences between them of over 0.2 eV (0.61 on average) were 25% off, and 100% had the right sign. So rev-vdW-DF2 missed our pass mark (0.2 eV and 25%, with differences under 50% off and 85% right in sign). Trends between faces are barely tested. No measured case had a halogen, a precursor or a large ligand, or was on Mo or a compound.", "That check is of clean faces. Among spectators only two values were checked, water's binding among O on Ru and CO's barrier to burning among O on Rh (with 0.44 of a layer, against the measured 0.5), and the mean absolute error was 0.18 eV (20% of the mean size) in rev-vdW-DF2, 0.33 (37%) in r²SCAN+rVV10, 0.18 (21%) in optB88-vdW and 0.27 (30%) in RPBE. These are too few for a pass.", "A lower arrangement may exist. A fragment that is no step's reactant has seldom had such a start.", "Of 161 random states and tops on covered faces, a search twice as long from another seed found one lower by over 0.1 eV for 29 (18%), by 1.12 eV at most, and only a higher one for 25. It found one for 1 of the 2 that had none.", "In 14 random cases with no spin in the narrower cells, VASP's r²SCAN+rVV10 gave the saddles' heights over their two ends within 0.008 eV of this program's on average (1.0% of their mean size), and 0.04 eV at worst."], "search": "The learned potential PET-MAD relaxed 72 starts, and then 32 changes to the lowest. Some were set aside, as it broke up (7 starts). Another learned potential relaxed the lowest again. DFT relaxed 4 of the proposed structures.", "reaction": "SiH4(g) + HI(g) → SiH2I* + 1.5 H2(g)", "its_energy_eV": {"covered": {"rev-vdW-DF2": -2.84, "r²SCAN+rVV10": -3.15, "optB88-vdW": -2.69, "RPBE": -1.48, "range": "1.67 eV, 66% of their mean size (0.46 eV without RPBE)", "signs": "agree"}, "clean": {"rev-vdW-DF2": -2.73, "r²SCAN+rVV10": -3.03, "optB88-vdW": -2.54, "RPBE": -1.78}}, "rise_from_the_clean_face_eV": {"rev-vdW-DF2": -0.1, "r²SCAN+rVV10": -0.12, "optB88-vdW": -0.15, "RPBE": 0.3, "range": "0.45 eV, 269% of their mean size (0.05 eV without RPBE)", "signs": "differ, but only by RPBE's"}, "in_rev-vdW-DF2": {"bonded": "Si to 2 Co and 2 Si; H to 1 Co; I to 1 Co", "bonded_on_the_clean_face": "Si to 2 Co and 2 Si; H to 1 Co; I to 1 Co and 1 Si", "bonds_to_the_slab_Å": {"Si1–Co(s)": [2.23, 2.26], "Si1–Si(s)": [2.59, 2.89], "H2–Co(s)": [1.58], "I4–Co(s)": [2.65]}, "own_bonds_Å": {"Si1–H2": 1.75, "Si1–H3": 1.5, "Si1–I4": 2.79}, "bader_charge_e": -0.11, "bader_charges_e": {"Si1": 1.3, "H2": -0.41, "H3": -0.64, "I4": -0.37}, "work_function_eV": {"the_layer_alone": 3.44, "with_it": 3.54}, "wavenumbers_cm-1": "53 74 98 169 226 330 486 603 635 874 1661 2087", "to_the_nearest_spectators_Å": ["I4–H(l) 3.10", "I4–H(l) 3.35"], "structure_Å": "Si1 0.00 0.00 1.21; H2 -1.67 0.48 1.44; H3 0.28 -0.77 2.46; I4 0.81 2.43 2.31; Co(s) 0.75 -0.30 -0.90; Si(s) -0.34 1.91 -0.94; Si(s) -0.86 -2.00 -0.19; Co(s) -1.78 0.25 -0.12; Co(s) 1.27 3.32 -0.14; H(l) 2.88 3.94 4.08; H(l) 3.07 0.17 3.32"}, "notes": ["Some of the clean face's values are from a cell of another width."], "run_times": ["a search for a fragment's layers with the learned potential PET-MAD (236 atoms): 4,004 s on 16 vCPUs (AMD EPYC).", "anneals by molecular dynamics, and relaxations with a learned potential, and not DFT (182 atoms): 47 s on one shared H100.", "relaxations with a learned potential, and not DFT, 2 runs (182 to 186 atoms): 2 to 3 s each on one shared H100.", "rev-vdW-DF2 relaxation of a slab in our DFT code, 8 runs (182 to 186 atoms): 355 to 749 s each on 16 vCPUs (AMD EPYC, Intel Xeon).", "rev-vdW-DF2 single point on a slab in our DFT code, with a search for lower electronic states, 3 runs (182 to 186 atoms): 168 to 2,221 s each on 16 vCPUs (AMD EPYC, Intel Xeon).", "a search for a fragment's poses with the learned potential PET-MAD (132 atoms): 413 s on 16 vCPUs (Intel Xeon).", "a search for a fragment's poses among spectators with the learned potential PET-MAD (186 atoms): 1,004 s on 16 vCPUs (AMD EPYC).", "r²SCAN+rVV10 single point on a slab in our DFT code, with a search for lower electronic states, 2 runs (182 to 186 atoms): 240 to 472 s each on 16 vCPUs (AMD EPYC).", "optB88-vdW single point on a slab in our DFT code, with a search for lower electronic states, 2 runs (182 to 186 atoms): 71 to 97 s each on 16 vCPUs (AMD EPYC, Intel Xeon).", "RPBE single point on a slab in our DFT code, with a search for lower electronic states, 2 runs (182 to 186 atoms): 44 to 53 s each on 16 vCPUs (AMD EPYC).", "rev-vdW-DF2 force constants of an adsorbate by finite differences in our DFT code (186 atoms): 608 s on 16 vCPUs (AMD EPYC)."]}